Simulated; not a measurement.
{"formula": "K5IBr4", "space_group": "I4/mmm", "property": "electric field gradients and quadrupole couplings", "method": {"name": "r²SCAN+rVV10", "program": "dft", "known_error": "In our tests on 74 crystals, 83 quadrupole couplings of various elements lay typically 10% from the measured ones, and within 25% four times in five, though small ones can be far off."}, "notes": ["The gradients are for atoms at rest. Vzz is the tensor's principal value of largest size. A coupling is the size of eQVzz/h, for the isotope's tabulated quadrupole moment Q (Stone, IAEA, INDC(NDS)-0833, 2021). A site's number counts its element's sites in the structure's order.", "Spin–orbit coupling is left out, which can move the gradients at and beside I. In our tests it moved some heavy elements' by next to nothing, and Bi's in Bi₂Se₃ by over half.", "The remaining notes are on the crystal's structure and ground state.", "The gap of a halide in r²SCAN+rVV10 is typically 25 to 35% too narrow, by our tests.", "With spin–orbit coupling a gap in r²SCAN+rVV10 is usually too narrow, so it needn't be nearer the real one than the gap without."], "values": {"sites": {"K1": {"Vzz_1e21_V_per_m2": 0.84, "asymmetry": 0.0, "isotope": "39K", "quadrupole_coupling_size_MHz": 1.22, "highest_NQR_line_MHz": 0.61}, "K2": {"Vzz_1e21_V_per_m2": -0.37, "asymmetry": 0.0, "isotope": "39K", "quadrupole_coupling_size_MHz": 0.543, "highest_NQR_line_MHz": 0.271}, "K3": {"Vzz_1e21_V_per_m2": -0.23, "asymmetry": 0.0, "isotope": "39K", "quadrupole_coupling_size_MHz": 0.335, "highest_NQR_line_MHz": 0.167}, "I": {"Vzz_1e21_V_per_m2": 2.24, "asymmetry": 0.0, "isotope": "127I", "quadrupole_coupling_size_MHz": 37.2, "highest_NQR_line_MHz": 11.2}, "Br1": {"Vzz_1e21_V_per_m2": -0.148, "asymmetry": 0.0, "Vzz_axis": "along c (towards a neighbouring K)", "isotope": "79Br", "quadrupole_coupling_size_MHz": 1.1, "highest_NQR_line_MHz": 0.552}, "Br2": {"Vzz_1e21_V_per_m2": -0.66, "asymmetry": 0.0, "Vzz_axis": "along c (towards a neighbouring K)", "isotope": "79Br", "quadrupole_coupling_size_MHz": 4.93, "highest_NQR_line_MHz": 2.46}}}, "structure": {"cell": {"a": 4.706, "c": 33.161}, "sites": [["K", "2a", 0, 0, 0], ["K", "4e", 0, 0, 0.2003], ["K", "4e", 0, 0, 0.3961], ["I", "2b", 0, 0, 0.5], ["Br", "4e", 0, 0, 0.1014], ["Br", "4e", 0, 0, 0.2986]], "relaxed_in": "r²SCAN+rVV10", "starting_structure": "a calculated one from the Alexandria database"}, "ground_state": {"method": "r²SCAN+rVV10", "program": "dft", "energy_above_hull_meV_per_atom": 11, "magnetic_order": "none"}, "notes_on_the_results": {"notes": ["By Löwdin's projections, Br1's p orbital along the axis of Vzz holds 1.93 electrons, and the two across it 1.93 each on average; Br2's p orbital along the axis of Vzz holds 1.93 electrons, and the two across it 1.93 each on average. These counts move charge from anions to cations, so they compare only between sites with like neighbours, and to about 0.03 electron. In our tests an imbalance of under 0.2 electron followed the gradient poorly."]}, "run_times": {"this_property": ["r²SCAN+rVV10 single point with electric field gradients (10 atoms, 128 k-points): 13 s on 4 vCPUs (AMD EPYC).", "r²SCAN+rVV10 single point (10 atoms, 128 k-points): 29 s on 4 vCPUs (Intel Xeon).", "Together these used 2.8 vCPU-minutes."]}}